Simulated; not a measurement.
{"formula": "NaAlCr2O8", "space_group": "C2/m", "property": "band gap", "method": {"name": "HSE06, without phonons or spin–orbit coupling, but for the values that name the coupling", "program": "dft", "known_error": "We have no test on chromates, and in our tests on 35 oxides of other early transition metals with wide gaps, HSE06 lay 1.0 eV above the measured edge of absorption on average."}, "notes": ["The chromate ion also absorbs light below this gap, by an excitation within the ion, so the gap is no edge of absorption.", "Coordinates of k are in the reciprocal axes of the conventional cell."], "values": {"band_gap_eV": 3.57, "gap_type": "indirect", "valence_top_at": "zone-boundary point k = (0, 0, 0.5)", "conduction_bottom_at": "zone-boundary point k = (1, 0, 0)", "least_direct_gap_eV": 3.65, "least_direct_gap_at": "zone-boundary point k = (1, 0, 0)", "band_gap_with_spin_orbit_eV": 3.57}, "structure": {"cell": {"a": 8.407, "b": 5.381, "c": 6.765, "beta": 90.76}, "sites": [["Na", "2a", 0, 0, 0], ["Al", "2c", 0, 0, 0.5], ["Cr", "4i", 0.3607, 0, 0.725], ["O", "4i", 0.2201, 0, 0.5568], ["O", "4i", 0.2872, 0, 0.9397], ["O", "8j", 0.0289, 0.2437, 0.3014]], "relaxed_in": "r²SCAN", "starting_structure": "a calculated one from the Open Quantum Materials Database"}, "ground_state": {"method": "r²SCAN", "program": "dft", "energy_above_hull_meV_per_atom": 0, "band_gap_eV": 2.45, "magnetic_order": "none"}, "notes_on_the_results": {"notes": ["Spin–orbit coupling doesn't change the gap in r²SCAN on this structure, and so is taken not to change HSE06's."]}, "run_times": {"this_property": ["HSE06 single point with band energies (12 atoms, 75 k-points, bands at 7 k-points): 22 s on 16 vCPUs (Intel Xeon).", "r²SCAN+SOC single point with band energies (12 atoms, 60 k-points, with a search for the band edges over many further k-points): 14 s on 16 vCPUs (Intel Xeon).", "Together these used 9.6 vCPU-minutes.", "Of these, the runs added for a study of the band edges with spin–orbit coupling (methods run: r²SCAN+SOC) used 3.7 vCPU-minutes.", "A calculation may also rest on runs that weren't added for it."]}}